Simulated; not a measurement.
{"formula": "Y3Al5O12", "space_group": "Ia-3d", "property": "band gap", "method": {"name": "HSE06, without phonons or spin–orbit coupling, but for the values that name the coupling", "program": "dft"}, "structure": {"cell": {"a": 12.01}, "sites": [["Y", "24c", 0.125, 0, 0.25], ["Al", "16a", 0, 0, 0], ["Al", "24d", 0.375, 0, 0.25], ["O", "96h", 0.0307, 0.0504, 0.6489]], "relaxed_in": "r²SCAN", "starting_structure": "a measured one from the Crystallography Open Database"}, "values": {"band_gap_eV": 6.25, "gap_type": "direct", "valence_top_at": "Γ", "conduction_bottom_at": "Γ", "least_direct_gap_eV": 6.25, "band_gap_with_spin_orbit_eV": 6.24}, "measured": ["Measured: band gap 6.5 eV (garnet, 298 K).", "Measured: band gap 6.6 eV (garnet).", "Measured: band gap 8.0 eV.", "Measured: optical gap 6.4 eV (garnet, single crystal)."], "ground_state": {"method": "r²SCAN", "program": "dft", "energy_above_hull_meV_per_atom": 0, "band_gap_eV": 5.1, "magnetic_order": "none"}, "notes_on_the_results": {"notes": ["The gap with spin–orbit coupling is HSE06's, less the 0.01 eV that the coupling takes from the gap in r²SCAN on this structure."], "on_the_method": {"known_error": "In our tests on 19 crystals other than halides to which it gave over 6 eV, HSE06 missed the measured gap, mostly an edge of absorption, by 0.65 eV on average, and was usually too narrow."}}, "run_times": {"this_property": ["HSE06 single point (80 atoms, 2×2×2 k-mesh): 4.7 min on 16 vCPUs (Intel Xeon).", "r²SCAN+SOC single point with band energies (80 atoms, 3×3×3 k-mesh, with a search for the band edges): 19 min on 16 vCPUs (AMD EPYC).", "Together these used 6.4 vCPU-hours.", "Of these, the runs added for a study of the band edges with spin–orbit coupling used 5.2 vCPU-hours."]}}